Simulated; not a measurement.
{"series": "Capture at the (+1/0) level of interstitial Ag, in several hosts", "what_changes": "the host", "about": "These values are gathered from the members' own records, and the series may have further members that aren't given here. A pair of members is compared in the methods that have both. The methods disagree on it if two put it in opposite orders, each by more than any stated margin, and it's otherwise too close to tell if one is within that margin. Signs are counted likewise. A percentage is null where the mean size is within the margin. Agreement between methods doesn't show that they're right.", "quantities": [{"quantity": "the level above the valence band, in eV", "methods_and_checks": ["DFT, in supercells of 120 to 224 sites, with the screened hybrid HSE06, r²SCAN with 1/ε∞ of exact exchange (DD-r²SCAN), the middle-range hybrid HISS and plain r²SCAN. Each has its own band edges and its own curves, along the line between the two charges' minima. A small v is a vacancy. HSE06's levels passed their lab check, missing 55 measured ones, mostly in Si, Ge and GaN, by 0.13 eV on average (10% of the gap), while HISS's and r²SCAN's failed it. HSE06's differences within a host missed by 0.14 eV, nearly their own mean size, its only three in oxides were about 0.4 eV too shallow, and no gate oxide or silicon nitride was checked."], "members": [{"member": "Ag_i in 4H-SiC", "note": "0 is never the stable charge. Its own record has further notes.", "HSE06": 2.45, "DD-r²SCAN": 2.52, "HISS": 2.83, "r²SCAN": 1.92}, {"member": "Ag_i in monoclinic HfO₂", "note": "0 is never the stable charge.", "HSE06": 4.98, "DD-r²SCAN": 5.52, "HISS": 5.77, "r²SCAN": 4.13}, {"member": "Ag_i in β-Si₃N₄", "HSE06": 4.49, "DD-r²SCAN": 5.19, "HISS": 5.22, "r²SCAN": 3.79}, {"member": "Ag_i in α-quartz SiO₂", "note": "0 is never the stable charge. Its own record has further notes.", "HSE06": 6.18, "DD-r²SCAN": 8.12, "HISS": 7.15, "r²SCAN": 5.18}, {"member": "Ag_i in α-Al₂O₃", "note": "0 is never the stable charge. Its own record has further notes.", "HSE06": 6.9, "DD-r²SCAN": 7.99, "HISS": 7.67, "r²SCAN": 6.11}], "agreement": {"margin": 0.03, "all methods": {"on_each_member's_sign": {"agree": 5, "disagree": 0}, "on_each_pair's_order": {"agree": 9, "disagree": 1}}, "DD-r²SCAN against HSE06": {"on_each_member's_sign": {"agree": 5, "disagree": 0}, "on_each_pair's_order": {"agree": 9, "disagree": 1}, "mean_difference": 0.868, "mean_absolute_difference_as_percent_of_the_mean_size": 17.4, "mean_absolute_difference_in_changes_between_members_as_percent_of_their_mean_size": 40.5}, "HISS against HSE06": {"on_each_member's_sign": {"agree": 5, "disagree": 0}, "on_each_pair's_order": {"agree": 10, "disagree": 0}, "mean_difference": 0.728, "mean_absolute_difference_as_percent_of_the_mean_size": 14.6, "mean_absolute_difference_in_changes_between_members_as_percent_of_their_mean_size": 11.7}, "r²SCAN against HSE06": {"on_each_member's_sign": {"agree": 5, "disagree": 0}, "on_each_pair's_order": {"agree": 10, "disagree": 0}, "mean_difference": -0.774, "mean_absolute_difference_as_percent_of_the_mean_size": 15.5, "mean_absolute_difference_in_changes_between_members_as_percent_of_their_mean_size": 10.3}}}, {"quantity": "the mean of the two charges' relaxation energies, in eV", "methods_and_checks": ["DFT, in supercells of 120 to 224 sites, with the screened hybrid HSE06, r²SCAN with 1/ε∞ of exact exchange (DD-r²SCAN), the middle-range hybrid HISS and plain r²SCAN. Each has its own band edges and its own curves, along the line between the two charges' minima. A small v is a vacancy. These missed their lab check: 20 in HSE06, mostly in GaN, were too large by 0.17 eV on average (53% of their mean), as an offset and not a factor, though changes within a host were good to 28%."], "members": [{"member": "Ag_i in 4H-SiC", "note": "0 is never the stable charge. Its own record has further notes. HSE06's, DD-r²SCAN's, HISS's and r²SCAN's rest on an extended curve.", "DD-r²SCAN": 1.14, "HISS": 1.32}, {"member": "Ag_i in monoclinic HfO₂", "note": "0 is never the stable charge. HSE06's, DD-r²SCAN's, HISS's and r²SCAN's rest on an extended curve.", "HSE06": 0.99, "DD-r²SCAN": 1.05, "HISS": 1.08, "r²SCAN": 0.92}, {"member": "Ag_i in β-Si₃N₄", "HSE06": 0.84, "DD-r²SCAN": 0.86, "HISS": 0.87, "r²SCAN": 0.82}, {"member": "Ag_i in α-quartz SiO₂", "note": "0 is never the stable charge. Its own record has further notes. HSE06's and r²SCAN's rest on an extended curve.", "HSE06": 1.81, "DD-r²SCAN": 2.01, "HISS": 1.96, "r²SCAN": 1.76}, {"member": "Ag_i in α-Al₂O₃", "note": "0 is never the stable charge. Its own record has further notes. HSE06's, DD-r²SCAN's, HISS's and r²SCAN's rest on an extended curve.", "HSE06": 1.71, "DD-r²SCAN": 1.9, "HISS": 1.92, "r²SCAN": 1.6}]}, {"quantity": "the classical barrier to capturing an electron, in eV, where the level is in the gap and the curves give one under 2.5", "methods_and_checks": ["DFT, in supercells of 120 to 224 sites, with the screened hybrid HSE06, r²SCAN with 1/ε∞ of exact exchange (DD-r²SCAN), the middle-range hybrid HISS and plain r²SCAN. Each has its own band edges and its own curves, along the line between the two charges' minima. A small v is a vacancy. These missed their lab check: half of 16 in HSE06 were 0.12 to 2.3 eV where the measured activation energy is under 0.09, so a high one doesn't show that the real capture is slow."], "members": [{"member": "Ag_i in 4H-SiC", "note": "0 is never the stable charge. Its own record has further notes. HSE06's, DD-r²SCAN's, HISS's and r²SCAN's rest on an extended curve."}, {"member": "Ag_i in monoclinic HfO₂", "note": "0 is never the stable charge. HSE06's, DD-r²SCAN's, HISS's and r²SCAN's rest on an extended curve.", "HSE06": 0.01, "DD-r²SCAN": 0.0, "HISS": 0.01, "r²SCAN": 0.05}, {"member": "Ag_i in β-Si₃N₄", "note": "HSE06's, DD-r²SCAN's and r²SCAN's rest on an extended curve.", "HSE06": 0.07, "r²SCAN": 0.06}, {"member": "Ag_i in α-quartz SiO₂", "note": "0 is never the stable charge. Its own record has further notes. HSE06's, DD-r²SCAN's, HISS's and r²SCAN's rest on an extended curve.", "HSE06": 0.07, "r²SCAN": 0.01}, {"member": "Ag_i in α-Al₂O₃", "note": "0 is never the stable charge. Its own record has further notes. HSE06's, DD-r²SCAN's, HISS's and r²SCAN's rest on an extended curve.", "HSE06": 0.05, "DD-r²SCAN": 0.0, "HISS": 0.02, "r²SCAN": 0.07}]}, {"quantity": "the classical barrier to capturing a hole, in eV, where the level is in the gap and the curves give one under 2.5", "methods_and_checks": ["DFT, in supercells of 120 to 224 sites, with the screened hybrid HSE06, r²SCAN with 1/ε∞ of exact exchange (DD-r²SCAN), the middle-range hybrid HISS and plain r²SCAN. Each has its own band edges and its own curves, along the line between the two charges' minima. A small v is a vacancy. These missed their lab check: half of 16 in HSE06 were 0.12 to 2.3 eV where the measured activation energy is under 0.09, so a high one doesn't show that the real capture is slow."], "members": [{"member": "Ag_i in 4H-SiC", "note": "0 is never the stable charge. Its own record has further notes. HSE06's is over 2.5."}, {"member": "Ag_i in monoclinic HfO₂", "note": "0 is never the stable charge. HSE06's is over 2.5."}, {"member": "Ag_i in β-Si₃N₄", "note": "HSE06's is over 2.5."}, {"member": "Ag_i in α-quartz SiO₂", "note": "0 is never the stable charge. Its own record has further notes. HSE06's is over 2.5."}, {"member": "Ag_i in α-Al₂O₃", "note": "0 is never the stable charge. Its own record has further notes. HSE06's is over 2.5."}]}]}